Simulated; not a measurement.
{"formula": "LaFe9Si4", "space_group": "I4/mcm", "property": "magnetic moments under pressure", "method": {"name": "r²SCAN, from cells of slightly less and more volume with the shape and atoms relaxed, at 0 K", "program": "dft", "known_error": "In our tests of r²SCAN on three strongly magnetic metals, the net moment's fall with pressure was within 12% of the measured one in two of them, but three times too small in YFe₂, and in 29 crystals whose d ln m/d ln V was 1 or more, another meta-GGA found no magnetic order in half, and typically differed by a factor of two in the rest."}, "notes": ["The remaining notes are on the crystal's structure and ground state.", "r²SCAN puts the magnetic metals Cr, Fe and Co too low in energy beside many of their compounds, so one that has been made can seem unstable, most of all where that element is among its competing phases.", "r²SCAN can give a metal moments that are too large, or that the real one lacks, and can choose the wrong order."], "values": {"log_moment_slope_with_log_volume": 1.13, "hydrostatic_bulk_modulus_GPa": 116}, "structure": {"cell": {"a": 8.052, "c": 11.68}, "sites": [["La", "4a", 0, 0, 0.25], ["Fe", "4d", 0, 0.5, 0], ["Fe", "16k", 0.0635, 0.2029, 0], ["Fe", "16l", 0.1148, 0.6148, 0.3219], ["Si", "16l", 0.1786, 0.6786, 0.1201]], "relaxed_in": "r²SCAN", "starting_structure": "a calculated one from the Materials Project"}, "ground_state": {"method": "r²SCAN", "program": "dft", "energy_above_hull_meV_per_atom": 33, "magnetic_order": "ferromagnetic"}, "notes_on_the_results": {"notes": ["With 2% less and more volume (steps of 0.02 in ln V), and the shape and atoms relaxed, in the same magnetic order, the pressure changes by +2.42 and −2.23 GPa, which is a bulk modulus of 116 GPa. Each 1% of volume changes a by 0.36% and c by 0.28%.", "The integral of the spin density's size, which is 1.80 μB per atom, changes by −2.32% when squeezed and by +2.19% when stretched, so d ln m/d ln V is 1.13. The net moment changes by −0.645 and +0.625 μB per formula unit."]}, "run_times": {"this_property": ["r²SCAN relaxation in a fixed cell, 5 runs (28 atoms, 6×6×6 k-mesh, spin-polarised): from 41 s (1 step) to 1.9 min (4 steps) on 16 vCPUs (AMD EPYC), summing to 5.9 min."]}}